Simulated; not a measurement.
{"formula": "VPd9Zn2", "space_group": "P4/mmm", "property": "relaxed structure and formation energy", "method": {"name": "r²SCAN", "program": "dft", "known_error": "On magnetic metals in our tests, it missed measured formation enthalpies by 0.08 eV per atom and volumes by 2% on average. Its competing phases and elements may have used any of our builds. Put on one zero, their energies agreed within 0.13 meV per atom in nine of ten, but about one magnetic run in fifty ended in another state."}, "notes": ["A learned potential took the relaxation's first steps, and DFT finished it. No distortion of lower symmetry was looked for, except any that an order of spins or orbitals brings, so the crystal may be unstable against one.", "The hull is built from a list of measured and predicted phases of these elements, in the same method. Most of those were relaxed by a learned potential and then loosely by DFT, which in a few left the potential's cell as it was.", "In our tests the cohesive energies of 22 transition metals missed by 0.4 eV per atom on average, and a compound carries its elements' errors in proportion.", "The states at the Fermi level are averaged over about 0.1 eV.", "A label such as Pd1 counts that element's sites, in the structure's order.", "The formation energy is relative to bcc V, fcc Pd (ferromagnetic in r²SCAN, unlike the real metal; the moments lower that metal by about 10 meV per Pd atom) and hcp Zn.", "Our list of phases has no other structure of this formula, so none was compared.", "r²SCAN can give a metal moments that are too large, or that the real one lacks, and can choose the wrong order."], "values": {"formation_energy_eV_per_atom": -0.325, "energy_above_hull_meV_per_atom": 27, "cohesive_energy_eV_per_atom": 4.04, "band_gap_eV": 0.0, "states_at_fermi_level_per_eV_per_atom": 0.84, "unenhanced_sommerfeld_coefficient_mJ_per_K2_per_mol_of_atoms": 1.98, "density_g_per_cm3": 10.87, "volume_Å3_per_atom": 14.5, "magnetic_order": "antiferromagnetic", "kind_of_order_is_decided_in_this_method": true, "net_moment_μB_per_formula_unit": 0.0, "dimensions_of_bonding": 3, "is_polar": false, "nearest_neighbours_Å": {"Pd–Pd": 2.71, "V–Pd": 2.71, "Pd–Zn": 2.72}, "neighbours": {"V": "12 Pd (8 at 2.71 and 4 at 2.73 Å) [cuboctahedron]", "Pd1": "8 Pd at 2.71 Å and 4 V at 2.73 Å [cuboctahedron]", "Pd2": "4 Zn at 2.72 Å and 8 Pd (4 at 2.73 and 4 at 2.77 Å) [cuboctahedron]", "Pd3": "4 Zn at 2.73 Å and 8 Pd (4 at 2.75 and 4 at 2.77 Å) [cuboctahedron]", "Pd4": "2 V at 2.71 Å, 8 Pd (2 at 2.71, 4 at 2.73 and 2 at 2.75 Å) and 2 Zn at 2.80 Å [cuboctahedron]", "Zn": "12 Pd (4 at 2.72, 4 at 2.73 and 4 at 2.80 Å) [cuboctahedron]"}, "shortest_distances_of_other_pairs_Å": {"Zn–Zn": 3.83, "V–V": 3.85, "V–Zn": 3.94}, "lowest_mixture_of_other_formulas": [{"formula": "VPd5", "space_group": "Cmmm", "share_of_atoms": 0.5, "formation_energy_eV_per_atom": -0.224, "structure_is_from": "Alexandria"}, {"formula": "Pd2Zn", "space_group": "Pnma", "share_of_atoms": 0.5, "formation_energy_eV_per_atom": -0.48, "structure_is_from": "the Materials Project"}], "energy_above_that_mixture_meV_per_atom": 27}, "structure": {"cell": {"a": 3.855, "c": 11.709}, "sites": [["V", "1a", 0, 0, 0], ["Pd", "1c", 0.5, 0.5, 0], ["Pd", "2e", 0, 0.5, 0.5], ["Pd", "2h", 0.5, 0.5, 0.3305], ["Pd", "4i", 0, 0.5, 0.1628], ["Zn", "2g", 0, 0, 0.3366]], "relaxed_in": "r²SCAN", "before_relaxation": {"source": "a calculated one from the Alexandria database", "space_group": "P4/mmm", "cell": {"a": 3.893, "c": 11.795}, "sites": [["V", "1a", 0, 0, 0], ["Pd", "1c", 0.5, 0.5, 0], ["Pd", "2e", 0, 0.5, 0.5], ["Pd", "2h", 0.5, 0.5, 0.3294], ["Pd", "4i", 0, 0.5, 0.1608], ["Zn", "2g", 0, 0, 0.3361]]}}, "run_times": {"relaxation_and_ground_state": ["The learned potential PET-OMat, first guess at the structure, which DFT may not use (12 atoms): 14 s on 4 vCPUs (AMD EPYC).", "r²SCAN single point, 3 runs (12 atoms): from 13 s (256 k-points, light settings) to 26 s (256 k-points, spin-polarised, light settings) on 4 vCPUs (Intel Xeon), summing to 53 s.", "r²SCAN single point, 7 runs (spin-polarised): from 11 s to 30 s (both of those: 24 atoms, 128 k-points, light settings) on 16 vCPUs, summing to 2.3 min.", "r²SCAN relaxation, 2 runs (spin-polarised, 5 steps): 12 s (12 atoms, 200 k-points) and 30 s (24 atoms, 147 k-points) on 16 vCPUs (AMD EPYC).", "r²SCAN single point with band energies (24 atoms, 243 k-points, bands at 65 k-points, spin-polarised): 39 s on 16 vCPUs (AMD EPYC).", "Together these used 62 vCPU-minutes."]}}